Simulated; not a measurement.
{"formula": "VMo2NiP4", "space_group": "P-3m1", "property": "electric field gradients and quadrupole couplings", "method": {"name": "r²SCAN", "program": "our DFT code", "known_error": "In our tests on 74 crystals, none a known magnet or with a U, 83 quadrupole couplings lay typically 10% from the measured ones, but small ones can be far off, and in four salts with nearly degenerate d orbitals Fe's Mössbauer splittings were mostly 1.6 to 3 times too large."}, "notes": ["The gradients are for atoms at rest. Vzz is the tensor's principal value of largest size. A coupling is the size of eQVzz/h, for the isotope's tabulated quadrupole moment Q (Stone, IAEA, INDC(NDS)-0833, 2021). A site's number counts its element's sites in the structure's order.", "The gradient at Ni is less sure than the known error says. In our repeats of gradients over 0.3 × 10²¹ V/m² that passed our other checks, our DFT code's and VASP's sizes differed by over a quarter at 17 of 48 sites of Ni and 12 of 44 of Ir, against 4% of all others.", "The gradients are those of the magnetic state, whose order, uneven filling of the orbitals or slight distortion can give a site a gradient or an asymmetry that the structure's symmetry forbids. Where it makes a site's atoms differ, the largest is given. An NQR line leaves out the hyperfine field of that order, which would split it.", "The remaining notes are on the crystal's structure and ground state.", "r²SCAN can give a metal moments that are too large, or that the real one lacks, and can choose the wrong order."], "caution": "Some of these results are doubtful; see the notes after them.", "structure": {"cell": {"a": 3.274, "c": 11.849}, "sites": [["V", "1a", 0, 0, 0], ["Mo", "2c", 0, 0, 0.2618], ["Ni", "1b", 0, 0, 0.5], ["P", "2d", "1/3", "2/3", 0.1275], ["P", "2d", "1/3", "2/3", 0.3919]], "relaxed_in": "r²SCAN", "starting_structure": "a calculated one from the Open Quantum Materials Database"}, "values": {"sites": {"V": {"Vzz_1e21_V_per_m2": -1.85, "asymmetry": 0.16, "Vzz_axis": "at 61° to its shortest bond (to P)", "isotope": "51V", "quadrupole_coupling_size_MHz": 2.32, "highest_NQR_line_MHz": 0.497}, "Mo": {"Vzz_1e21_V_per_m2": -3.08, "asymmetry": 0.0, "isotope": "95Mo", "quadrupole_coupling_size_MHz": 1.64, "highest_NQR_line_MHz": 0.492}, "Ni": {"Vzz_1e21_V_per_m2": -2.34, "asymmetry": 0.02, "isotope": "61Ni", "quadrupole_coupling_size_MHz": 9.16, "highest_NQR_line_MHz": 4.58}, "P1": {"Vzz_1e21_V_per_m2": -0.8, "asymmetry": 0.3}, "P2": {"Vzz_1e21_V_per_m2": 0.98, "asymmetry": 0.01}}}, "ground_state": {"method": "r²SCAN", "program": "our DFT code", "energy_above_hull_meV_per_atom": 4, "magnetic_order": "antiferromagnetic"}, "notes_on_the_results": {"notes": ["By Löwdin's projections, V's d orbitals hold 4.08 electrons, and dxy + dx²−y² − (dxz + dyz)/2 − dz² is −0.03, with z along the axis of Vzz. These counts move charge from anions to cations, so they compare only between sites with like neighbours, and to about 0.03 electron. A positive imbalance makes Vzz more positive, but uneven p orbitals, which aren't counted, often outweigh it.", "At Mo, Ni, P1 and P2, a coarser mesh of k-points may change the gradient by up to a quarter, or by 0.04 × 10²¹ V/m² where it is small."]}, "run_times": {"this_property": ["Our DFT code, r²SCAN single point with electric field gradients, 2 runs (16 atoms, spin-polarised): 94 s (405 k-points) and 2.4 min (960 k-points) on 16 vCPUs (AMD EPYC).", "Our DFT code, r²SCAN single point (16 atoms, 576 k-points, spin-polarised): 2.3 min on 16 vCPUs (AMD EPYC).", "Together these used 1.7 vCPU-hours."]}}